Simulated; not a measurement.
{"formula": "Ge3N4", "space_group": "P31c", "property": "point defect", "of": {"defect": "Nd on Ge's site", "site": ["Ge", "6c", 0.0823, 0.5115, 0]}, "method": {"name": "HSE06 supercell at one k-point, with the atoms held where r²SCAN left them after a search in PBEsol, and corrected for its size, with the 4f electrons of Nd held in the core, as many as Nd³⁺ has", "program": "VASP 6.6.1, with our DFT code for the band gap and the permittivities, and pydefect 0.10.1 for the correction", "known_error": "This sort of defect wasn't checked systematically, but donors' levels deeper than 0.1 eV were 0.3 eV from measured ones on average, and anion vacancies' 0.5 eV; any level at which the 4f shell of Nd gains or loses an electron is missing, and so is any charge that needs one; it binds localised holes less deeply than our study in r²SCAN, by up to 2 eV in the widest gaps."}, "notes": ["VASP then ran HSE06 on six of the defect's structures and on the perfect cell, with the atoms held. Those are the states that were stable in r²SCAN or might become so, and the hybrid hasn't tested any other charge. The valence-band top is the perfect cell's highest level, moved by r²SCAN's step from its k-point to the true top, and the gap of 3.8 eV is HSE06's by our DFT code.", "This Nd has no valence electron left to give once the defect's charge is −1, so at +3 the further holes are on the host's atoms. Only the nearest neighbours are listed, so longer bonds may be left out.", "The remaining notes are on the crystal's structure and ground state.", "The gap in r²SCAN is typically 20 to 30% too narrow, by our tests."], "caution": "Some of these results are doubtful; see the notes after them.", "structure": {"cell": {"a": 8.215, "c": 5.94}, "sites": [["Ge", "6c", 0.0823, 0.5115, 0], ["Ge", "6c", 0.0859, 0.8326, 0.2963], ["N", "2a", 0, 0, 0.2972], ["N", "2b", "1/3", "2/3", 0.9391], ["N", "6c", 0.0032, 0.6835, 0.0428], ["N", "6c", 0.0447, 0.3884, 0.2722]], "relaxed_in": "r²SCAN", "starting_structure": "a calculated one from the Materials Project"}, "values": {"host_band_gap_eV": 3.8, "stable_charges": [3, 0, -1], "further_charges_may_be_stable": true, "transition_levels": [{"charges": "+3/0", "above_valence_band_eV": 0.58, "below_conduction_band_eV": 3.22}, {"charges": "0/-1", "above_valence_band_eV": 0.87, "below_conduction_band_eV": 2.92}]}, "ground_state": {"method": "r²SCAN", "program": "our DFT code", "energy_above_hull_meV_per_atom": 0, "magnetic_order": "none"}, "notes_on_the_results": {"notes": ["Charges from +3 to −1 were calculated, in a supercell of 84 atoms whose images lie 10.1 Å apart. There, at one mean-value k-point, away from Γ, VASP relaxed 17 defect structures with PBEsol, and then, with r²SCAN, the best at each charge that the defect held. A relaxation stops, often at its first step in the second functional, once it is predicted to gain under 4 meV more in the first or 8 meV in the second, and that gain is counted. One that runs out of steps may have up to 50 meV left. The size correction (after Kumagai and Oba) uses a static permittivity of 9.1 to 9.2 by axis. Of two sites it is on the one that is lowest at a charge of −1, by 0.36 eV in PBEsol. Its other charges were started only there, and on another site its levels may differ.", "As the Fermi level rises through the gap, the defect's charge goes from +3 to 0, then −1. (+3/0) lies 0.58 eV above the valence-band top and 3.22 eV below the conduction-band bottom. It takes more than one electron at once (negative U), and there the charge +2 lies 0.09 eV higher and +1 lies 0.82 eV higher. (0/−1) lies 0.87 eV above the valence-band top and 2.92 eV below the conduction-band bottom.", "Counting from the valence-band top, the study from r²SCAN's energies, in the same gap, has (+3/0) unsettled at 0.59 eV; (0/−1) at 1.04 eV. That study's energy at a charge of 0 isn't plain r²SCAN's, whose self-interaction tends to spread a carrier. The trapped hole's energy is taken from its orbital, as calculated in the same structure without that carrier.", "At a charge of −1, it has 4 N at 2.24 to 2.28 Å, where Ge had 4 N at 1.84 Å, and lies 0.3 Å off the site, and one N atom has moved 0.7 Å away from the defect's site. At a charge of 0, with one unpaired electron and 57% of the atoms' spin on one N, it has 4 N at 2.17 to 2.29 Å, where Ge had 4 N at 1.84 Å, and lies 0.5 Å off the site. At a charge of +3, it has 4 N at 2.14 to 2.51 Å, where Ge had 4 N at 1.84 Å (of which 1 N is now 3.10 Å away), and lies 1.4 Å off the site, and one N atom has moved 1.8 Å off its site, and two N have formed a bond of 1.25 Å.", "At a charge of +3, HSE06 leaves a force of 1.2 eV/Å, net of any in the perfect cell, on an atom, so that state might gain up to some tenths of an eV by relaxing. With self-interaction taken out, the study in r²SCAN traps a hole 1.04 eV from the valence-band top, at a charge of 0. Methods can differ by half an eV or more on such a carrier, even on one structure.", "At a charge of −1 at least one starting structure didn't settle, or rearranged the whole cell, and is left out. The 4f electrons of Nd are held in the core, so any band edge, level or trapping that they would bring is left out.", "HSE06 often makes so wide a gap too narrow, by a few tenths of an eV or, in the widest, by over 2 eV, so levels may lie further from one edge or both than is given, and one just inside the true gap may be missed."]}, "run_times": {"this_property": ["Our DFT code, r²SCAN single point (28 atoms, 36 k-points): 20 s on 4 vCPUs (AMD EPYC).", "Our DFT code, HSE06 single point with band energies (28 atoms, 36 k-points, bands at 1 k-point): 1.8 min on 16 vCPUs (AMD EPYC).", "Our DFT code, r²SCAN single point with band energies (28 atoms, 80 k-points, bands at 4 k-points): 23 s on 4 vCPUs (AMD EPYC).", "Our DFT code, r²SCAN DFPT Γ-point phonons, permittivity and Born charges with their ground state (28 atoms, 80 k-points, further k-points of its own for the field's response): 2.8 min on 16 vCPUs (AMD EPYC).", "pydefect, finite-size charge corrections, 28 runs: 2 to 6 s each on 4 vCPUs (AMD EPYC), summing to 80 s.", "Its runs, timed or not, include those on the perfect crystal, and the semilocal search for the defect's structures."]}}